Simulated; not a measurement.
{"formula": "YAlO3", "space_group": "Pnma", "property": "the electronic and static permittivities, Born charges and optical vibrations at Γ", "method": {"name": "the dielectric response, starting from the crystal as relaxed in LDA", "program": "our DFT code", "run_in": "LDA", "as_run": ["Our DFT code calculated the response to a field and the vibrations at Γ by perturbation theory in LDA, for the relaxed crystal."], "by_quantity": ["birefringence: LDA, of the electrons alone, at long wavelengths; in size", "refractive index: LDA, of the electrons alone, at long wavelengths"], "in_general": "Perturbation theory gives the electronic permittivity and, except in most magnets, the Born charges. Where it can't take the ground state's functional, another stands in. Harmonic vibrations give the ions' part. Against measurements, r²SCAN's electronic permittivity was typically 5% off (HSE06's 2%), at worst 31% high or 66% low, and the top frequency 3%. Across 120 crystals, r²SCAN's static permittivity was typically 4% off below 20, and 21% above. Our DFT code gives the electrons' response and force constants. A repeat uses VASP. Our own scripts take slopes where runs give only forces or Berry phases, impose symmetry and sum rules, find the modes, and apply Gonze and Lee's formulas."}, "notes": ["Our DFT code calculated the response to a field and the vibrations at Γ by perturbation theory in LDA, for the relaxed crystal."], "values": {"electronic_permittivity": 4.13, "static_permittivity": 16.2, "refractive_index": 2.033, "birefringence": 0.037, "lowest_optical_vibration_at_Γ_in_cm⁻¹": 133, "highest_vibration_at_Γ_without_the_longitudinal_shift_in_cm⁻¹": 738, "highest_vibration_at_Γ_with_the_longitudinal_shift_in_cm⁻¹": 771}, "structure": {"cell": {"a": 5.276, "b": 7.292, "c": 5.116}, "sites": [["Y", "4c", 0.0552, 0.25, 0.487], ["Al", "4a", 0, 0, 0], ["O", "4c", 0.4781, 0.25, 0.5855], ["O", "8d", 0.2058, 0.5451, 0.7053]], "relaxed_in": "LDA", "starting_structure": "a calculated one from the Materials Project"}, "notes_on_the_results": {"notes": ["Electronic permittivity ε∞, with the ions held: 4.14 along a, 4.05 along b and 4.20 along c, with a mean of 4.13. Well below the gap and above the vibrations, the mean gives a refractive index of 2.033, and the birefringence is 0.037.", "Born charges in e, as means over directions: Y +3.87, Al +2.95, O1 −2.28 (principal values −2.56, −2.31 and −1.97), O2 −2.27.", "Static permittivity, with the ions free and the cell held: 15.6 along a, 15.9 along b and 17.2 along c, with a mean of 16.2. Of the 12.1 that the ions add to the mean, 2.61 comes from the vibration at 241 cm⁻¹ (kinetic energy 45% O, 41% Y and 14% Al), 2.45 from that at 234 cm⁻¹ (54% O, 36% Y and 11% Al) and 1.95 from that at 262 cm⁻¹ (46% Y, 38% O and 16% Al). The lowest vibration that adds 0.1 or more is at 168 cm⁻¹ (83% Y and 12% Al), and adds 0.18. The polar vibrations' mean frequency, weighted by what each adds and taken over inverse squares, is 282 cm⁻¹.", "Optical vibrations at Γ, without the longitudinal shift, run from 133 to 738 cm⁻¹, and number 57. The lowest one's kinetic energy is 87% Y, and the highest one's 100% O. With the field that a long polar wave brings, the highest frequency in any direction is 771 cm⁻¹, and that vibration's kinetic energy is 63% O and 34% Al."]}, "run_times": {"this_calculation": ["Our DFT code, LDA DFPT Γ-point phonons, permittivity and Born charges with their ground state (20 atoms, 54 k-points, 54-point k-mesh for the density and further k-points of its own for the field's response): 17 s on 16 vCPUs (Intel Xeon)."]}}